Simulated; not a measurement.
{"formula": "Mg2RuAl", "space_group": "P4mm", "property": "relaxed structure and formation energy", "method": {"name": "r²SCAN", "program": "dft", "known_error": "On alloys and other crystals with few anions or none in our tests, it missed measured formation enthalpies by 0.05 eV per atom and volumes by 1.5% on average. Its competing phases and elements may have used any of our builds. Put on one zero, their energies agreed within 0.13 meV per atom in nine of ten, but about one magnetic run in fifty ended in another state."}, "notes": ["A learned potential took the relaxation's first steps, and DFT finished it. No distortion of lower symmetry was looked for, except any that an order of spins or orbitals brings, so the crystal may be unstable against one.", "The hull is built from a list of measured and predicted phases of these elements, in the same method. Most of those were relaxed by a learned potential and then loosely by DFT, which in a few left the potential's cell as it was.", "In our tests the cohesive energies of 22 transition metals missed by 0.4 eV per atom on average, and a compound carries its elements' errors in proportion.", "The states at the Fermi level are averaged over about 0.1 eV.", "A label such as Mg1 counts that element's sites, in the structure's order.", "The formation energy is relative to hcp Mg, hcp Ru and fcc Al.", "Our list of phases has no other structure of this formula, so none was compared."], "structure": {"cell": {"a": 3.186, "c": 6.73}, "sites": [["Mg", "1a", 0, 0, 0], ["Mg", "1b", 0.5, 0.5, 0.3192], ["Ru", "1a", 0, 0, 0.561], ["Al", "1b", 0.5, 0.5, 0.7212]], "relaxed_in": "r²SCAN", "before_relaxation": {"source": "a calculated one from the Alexandria database", "space_group": "P4mm", "cell": {"a": 3.204, "c": 6.784}, "sites": [["Mg", "1a", 0, 0, 0], ["Mg", "1b", 0.5, 0.5, 0.3178], ["Ru", "1a", 0, 0, 0.5611], ["Al", "1b", 0.5, 0.5, 0.7218]]}}, "values": {"formation_energy_eV_per_atom": -0.271, "energy_above_hull_meV_per_atom": 87, "cohesive_energy_eV_per_atom": 3.6, "band_gap_eV": 0.0, "states_at_fermi_level_per_eV_per_atom": 0.32, "unenhanced_sommerfeld_coefficient_mJ_per_K2_per_mol_of_atoms": 0.76, "density_g_per_cm3": 4.29, "volume_Å3_per_atom": 17.08, "magnetic_order": "none", "dimensions_of_bonding": 3, "is_polar": true, "nearest_neighbours_Å": {"Ru–Al": 2.5, "Mg–Al": 2.71}, "neighbours": {"Mg1": "4 Al at 2.93 Å, 1 Ru at 2.95 Å and 8 Mg (4 at 3.11 and 4 at 3.19 Å)", "Mg2": "1 Al at 2.71 Å, 4 Ru at 2.78 Å and 8 Mg (4 at 3.11 and 4 at 3.19 Å)", "Ru": "4 Al at 2.50 Å, 5 Mg (4 at 2.78 and 1 at 2.95 Å) and 4 Ru at 3.19 Å", "Al": "4 Ru at 2.50 Å and 5 Mg (1 at 2.71 and 4 at 2.93 Å)"}, "shortest_distances_of_other_pairs_Å": {"Al–Al": 3.19}, "lowest_mixture_of_other_formulas": [{"formula": "MgRu5Al6", "space_group": "Immm", "share_of_atoms": 0.5, "formation_energy_eV_per_atom": -0.687, "structure_is_by_analogy": true}, {"formula": "Mg", "share_of_atoms": 0.396}, {"formula": "Mg3Ru2", "space_group": "P4_132", "share_of_atoms": 0.104, "formation_energy_eV_per_atom": -0.138, "structure_is_from": "the Materials Project"}], "energy_above_that_mixture_meV_per_atom": 87}, "notes_on_the_results": {"notes": ["No lower state came from starting with parallel or opposed spins."]}, "run_times": {"relaxation_and_ground_state": ["The learned potential PET-MAD, first guess at the structure, which DFT may not use (4 atoms): 13 s on 4 vCPUs (AMD EPYC).", "r²SCAN single point, 9 runs: from 5 s (4 atoms, 512 k-points, light settings) to 13 s (8 atoms, 256 k-points, spin-polarised, light settings) on 4 vCPUs (AMD EPYC), summing to 72 s.", "r²SCAN relaxation (4 atoms, 512 k-points, 6 steps): 10 s on 4 vCPUs (AMD EPYC).", "r²SCAN relaxation (4 atoms, 3,072 k-points, 6 steps): 13 s on 16 vCPUs (AMD EPYC).", "r²SCAN single point with band energies (4 atoms, 576 k-points, bands at 288 k-points): 13 s on 4 vCPUs (AMD EPYC).", "Together these used 11 vCPU-minutes."]}}